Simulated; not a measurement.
{"material": "amorphous Si₉₀B₁₀ oxynitride with 85% N", "family": "silicate glasses and oxynitrides", "design": {"base": "Si", "second": "B", "second_percent": 10, "third": null, "third_percent": 0, "fourth": null, "fourth_percent": 0, "nitrogen": 85}, "nominal_atomic_percent": {"B": 4.22, "N": 49.11, "O": 8.67, "Si": 38.0}, "method": "One cell of this glass, which learned potentials quenched from the melt and DFT then relaxed. One cell's values scatter about the glass's. Springs kept the hot anions from pairing. So fast a quench leaves more disorder than a real glass has, and the composition may really crystallise or unmix. VASP then calculated the cells in r²SCAN+rVV10 at one k-point, without spin. A cell counts as relaxed if no force is over 0.15 eV/Å. A learned potential proposes how the ions follow a strain or a field, and directions in which it slides are pinned. That can leave one cell's modulus a fifth too high. The moduli are Voigt's averages, an upper bound. Neighbours are counted within 1.32 times the cation's usual distance to its three nearest anions, and their means are over the cations. The mean bond length averages each kind of bond's median. The formation energy is from the elements' crystals and molecules, whose runs had their own cutoff and k-meshes, with no correction. The electrons' responses are plain r²SCAN's. The spectrum is of independent electrons on a finer mesh, with the empty bands raised by HSE06's shift. Tauc's line is fitted where α is 30,000 to 200,000 per cm, and no gap is given where it ends well below the cells' lowest transitions. The index is at 633 nm, from ε∞ in a finite field, with that spectrum's dispersion.", "check_against_measurements": {"summary": "Against measurements on dense films and bulk glasses of oxides and oxynitrides, this method's mean error, and its root-mean-square error in a change, were: density 1% low and 5% (45 cases); Young's modulus 18% low and 21% (29 cases); index 1% high and 3% (34 cases); dielectric constant κ 3% low and 37% (76 cases); Tauc gap 13% low and 23% (31 cases, and 1 with no value). Over amorphous materials of all sorts, they were 1% high and 2% for 50 bond lengths, and 1% high and 13% for 53 coordination numbers. No formation energy or thermal conductivity was compared.", "properties": {"density": {"bar": "met", "least_change_taken_as_resolved": "12%"}, "Young's modulus": {"bar": "missed, with an error in a change of 21% (23% among films), against a bar of 11% and 64% for predicting no change", "least_change_taken_as_resolved": "26%"}, "refractive index": {"bar": "missed, with an error in a change of 4.1% among films, against a bar of 3.5% and 19% for predicting no change", "least_change_taken_as_resolved": "7%"}, "dielectric constant κ": {"bar": "missed, with an error in a change of 37% (45% among films), against a bar of 15% and 90% for predicting no change", "least_change_taken_as_resolved": "45%"}, "Tauc gap": {"bar": "missed, with an error in a change of 23%, against a bar of 9% and 39% for predicting no change", "least_change_taken_as_resolved": "26%"}, "mean bond length": {"bar": "missed, with an error in a change of 2.7% among films, against a bar of 2% and 22% for predicting no change", "least_change_taken_as_resolved": "4%"}, "mean coordination number": {"bar": "missed, with an error in a change of 13% (15% among films), against a bar of 10% and 69% for predicting no change", "least_change_taken_as_resolved": "17%"}}}, "atoms_in_the_cell": {"B": 5, "N": 51, "O": 9, "Si": 39}, "density_g_per_cm3": 2.966, "youngs_modulus_gpa": 233.572, "mean_coordination": 3.932, "mean_bond_length_angstrom": 1.707, "formation_energy_ev_per_atom": -1.256, "static_dielectric_constant": 8.053, "refractive_index": 1.993, "tauc_gap_ev": 4.17, "bulk_modulus_gpa": 161.88, "shear_modulus_gpa": 92.722, "electronic_dielectric_constant": 3.859, "hse06_gap_between_levels_at_gamma_ev": 3.908, "failures": [], "structure_from_the_learned_potential": {"cubic_cell_side_angstrom": 10.402, "positions_angstrom": {"B": [[10.193, 3.759, 7.754], [10.029, 9.793, 7.113], [9.365, 6.339, 1.866], [1.738, 10.121, 5.658], [0.18, 10.153, 9.874]], "N": [[2.294, 1.523, 7.816], [8.29, 5.595, 6.859], [9.303, 1.85, 4.954], [0.826, 9.399, 6.446], [3.446, 7.634, 0.227], [8.977, 10.012, 6.185], [8.248, 7.176, 2.317], [2.889, 7.398, 2.983], [0.591, 3.623, 0.816], [3.858, 6.075, 8.296], [4.728, 0.896, 2.337], [0.064, 1.085, 2.399], [3.168, 2.551, 1.266], [2.341, 8.224, 8.546], [2.971, 5.209, 1.978], [9.346, 7.585, 8.556], [5.293, 1.318, 8.228], [4.168, 3.296, 9.049], [8.893, 4.486, 4.491], [1.625, 1.163, 5.174], [6.577, 5.698, 4.499], [6.479, 6.377, 8.615], [0.825, 1.046, 10.223], [3.469, 0.275, 10.13], [2.731, 3.994, 6.687], [10.302, 10.219, 8.472], [4.169, 5.412, 4.336], [9.989, 4.83, 8.665], [9.768, 6.296, 0.503], [9.876, 2.409, 8.094], [7.66, 8.041, 10.334], [5.04, 8.87, 8.668], [1.408, 5.43, 4.584], [2.811, 9.031, 5.452], [4.708, 9.303, 3.87], [5.494, 4.673, 6.823], [10.342, 9.172, 0.486], [8.712, 2.009, 0.249], [2.248, 9.962, 2.325], [7.158, 8.647, 7.362], [7.318, 9.243, 4.122], [6.984, 2.15, 5.565], [0.977, 6.526, 6.978], [1.94, 5.264, 9.983], [5.52, 10.252, 6.274], [8.79, 7.444, 5.102], [7.691, 0.913, 7.958], [4.974, 7.436, 6.219], [7.209, 3.516, 8.699], [6.061, 2.477, 0.581], [5.515, 6.349, 1.837]], "O": [[4.127, 2.087, 5.727], [5.375, 3.676, 2.817], [7.871, 2.89, 2.734], [5.937, 8.878, 1.674], [7.272, 0.515, 2.184], [10.145, 8.915, 3.195], [0.718, 3.218, 3.595], [10.231, 5.708, 2.677], [0.263, 3.998, 6.495]], "Si": [[8.106, 2.92, 4.359], [10.343, 2.031, 0.917], [7.856, 8.809, 5.765], [9.382, 7.833, 10.283], [0.264, 5.002, 10.217], [0.736, 1.325, 8.528], [3.253, 0.737, 1.44], [9.754, 6.222, 7.665], [4.022, 4.462, 7.76], [0.331, 1.703, 4.05], [0.047, 4.664, 3.866], [3.658, 1.544, 8.894], [5.799, 2.755, 9.327], [8.351, 2.167, 8.927], [2.711, 6.665, 9.382], [4.837, 2.522, 1.823], [1.494, 5.067, 6.224], [8.652, 8.28, 3.574], [3.094, 8.967, 3.508], [1.781, 8.097, 6.934], [0.485, 9.821, 2.064], [6.954, 4.955, 7.767], [8.134, 5.854, 5.158], [4.647, 9.01, 5.519], [2.311, 4.047, 0.923], [7.48, 1.922, 1.442], [6.791, 7.549, 1.381], [2.719, 5.805, 3.591], [6.203, 10.064, 7.882], [5.133, 7.253, 7.95], [3.599, 9.026, 9.576], [5.228, 5.861, 5.553], [6.004, 10.013, 2.869], [2.594, 2.248, 6.239], [5.511, 5.248, 3.205], [3.795, 6.756, 1.621], [8.334, 1.185, 6.268], [7.597, 7.667, 8.663], [5.532, 1.549, 6.297]]}}, "structure_relaxed_by_dft": {"cubic_cell_side_angstrom": 10.397, "positions_angstrom": {"B": [[10.178, 3.752, 7.742], [10.015, 9.766, 7.128], [9.367, 6.345, 1.862], [1.713, 10.111, 5.656], [0.186, 10.142, 9.87]], "N": [[2.295, 1.515, 7.811], [8.285, 5.588, 6.858], [9.287, 1.841, 4.948], [0.8, 9.372, 6.426], [3.456, 7.638, 0.23], [8.965, 10.013, 6.192], [8.246, 7.181, 2.305], [2.895, 7.406, 2.989], [0.594, 3.619, 0.813], [3.862, 6.08, 8.305], [4.73, 0.901, 2.341], [0.06, 1.075, 2.401], [3.169, 2.561, 1.276], [2.357, 8.234, 8.543], [2.98, 5.22, 1.97], [9.346, 7.578, 8.552], [5.283, 1.31, 8.221], [4.16, 3.292, 9.047], [8.887, 4.486, 4.476], [1.608, 1.156, 5.177], [6.571, 5.692, 4.504], [6.483, 6.378, 8.623], [0.832, 1.05, 10.222], [3.48, 0.283, 10.132], [2.729, 3.993, 6.695], [10.306, 10.2, 8.472], [4.169, 5.407, 4.328], [9.979, 4.817, 8.656], [9.751, 6.286, 0.496], [9.872, 2.399, 8.077], [7.657, 8.047, 10.326], [5.048, 8.878, 8.678], [1.413, 5.424, 4.583], [2.814, 9.025, 5.457], [4.707, 9.326, 3.869], [5.487, 4.673, 6.831], [10.348, 9.162, 0.494], [8.716, 2.015, 0.25], [2.25, 9.959, 2.321], [7.134, 8.623, 7.34], [7.311, 9.244, 4.105], [6.978, 2.171, 5.587], [0.996, 6.518, 6.984], [1.933, 5.277, 9.981], [5.535, 10.25, 6.264], [8.783, 7.438, 5.093], [7.678, 0.901, 7.973], [4.957, 7.43, 6.214], [7.203, 3.508, 8.693], [6.059, 2.481, 0.581], [5.526, 6.339, 1.822]], "O": [[4.114, 2.078, 5.719], [5.387, 3.674, 2.813], [7.867, 2.868, 2.736], [5.903, 8.863, 1.665], [7.268, 0.494, 2.139], [10.151, 8.901, 3.201], [0.716, 3.218, 3.588], [10.242, 5.738, 2.689], [0.249, 4.0, 6.478]], "Si": [[8.099, 2.923, 4.363], [10.343, 2.024, 0.923], [7.856, 8.809, 5.752], [9.38, 7.832, 10.282], [0.257, 4.995, 10.206], [0.735, 1.312, 8.525], [3.25, 0.745, 1.447], [9.757, 6.216, 7.654], [4.016, 4.469, 7.769], [0.323, 1.701, 4.048], [0.05, 4.669, 3.859], [3.649, 1.544, 8.893], [5.791, 2.75, 9.321], [8.35, 2.157, 8.928], [2.709, 6.674, 9.378], [4.835, 2.524, 1.824], [1.495, 5.056, 6.223], [8.651, 8.273, 3.567], [3.098, 8.975, 3.508], [1.786, 8.095, 6.93], [0.489, 9.81, 2.064], [6.946, 4.957, 7.775], [8.13, 5.849, 5.155], [4.653, 9.008, 5.514], [2.308, 4.056, 0.928], [7.483, 1.92, 1.433], [6.788, 7.55, 1.366], [2.717, 5.807, 3.589], [6.2, 10.054, 7.884], [5.142, 7.257, 7.948], [3.606, 9.03, 9.583], [5.219, 5.848, 5.556], [6.004, 10.004, 2.858], [2.581, 2.251, 6.232], [5.515, 5.249, 3.202], [3.805, 6.768, 1.625], [8.326, 1.191, 6.274], [7.602, 7.668, 8.653], [5.52, 1.553, 6.29]]}}, "run_times": ["melt and quench on the learned potential PET-MAD-S 1.6 (with VASP's single points, to correct its pressure), 6 runs (97 to 104 atoms): 5,908 to 11,233 s each on 4 vCPUs (AMD EPYC).", "r²SCAN+rVV10 relaxation in VASP, 6 runs (97 to 104 atoms): 244 to 436 s each on 16 vCPUs (AMD EPYC, Intel Xeon).", "r²SCAN response to a field in VASP, 4 runs (97 to 104 atoms): 385 to 1,206 s each on 16 vCPUs (AMD EPYC, Intel Xeon).", "r²SCAN+rVV10 force constants in VASP, 4 runs (97 to 104 atoms): 518 to 547 s each on 16 vCPUs (AMD EPYC).", "r²SCAN+rVV10 elastic constants in VASP, 6 runs (97 to 104 atoms): 432 to 785 s each on 16 vCPUs (AMD EPYC, Intel Xeon).", "HSE06 levels in VASP, 4 runs (97 to 104 atoms): 72 to 151 s each on 16 vCPUs (AMD EPYC, Intel Xeon).", "r²SCAN optical spectrum in VASP, 4 runs (97 to 104 atoms): 232 to 619 s each on 16 vCPUs (AMD EPYC, Intel Xeon)."]}